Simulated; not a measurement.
{"formula": "LaZnGa4", "space_group": "P6/mmm", "property": "plasma frequency and Fermi velocity", "method": {"name": "r²SCAN", "program": "The DFT code and BoltzTraP2 26.3.1", "known_error": "In our tests on 28 metals, its plasma frequencies missed the measured ones by 13% in the median and were mostly too high, most of all in the magnets Fe and FeSn, at 1.7 and 2.6 times the measured."}, "notes": ["BoltzTraP2 interpolated the bands from 384 irreducible k-points. The sums over the Fermi surface are at 300 K, without spin–orbit coupling. The plasma frequency is Drude's, unscreened. All electrons are taken to have one mean free path λ, which isn't calculated. Correlations that make electrons heavier are left out."], "structure": {"cell": {"a": 4.48, "c": 6.782}, "sites": [["La", "1a", 0, 0, 0], ["Zn", "1b", 0, 0, 0.5], ["Ga", "4h", "1/3", "2/3", 0.2973]], "relaxed_in": "r²SCAN", "starting_structure": "a calculated one from the Open Quantum Materials Database"}, "values": {"plasma_frequency_eV": 5.11, "rms_fermi_velocity_1e5_m_per_s": 8.05, "resistivity_times_mean_free_path_1e-16_ohm_m2": 16.0, "lowest_plasma_frequency_eV": 3.63, "highest_plasma_frequency_eV": 5.7, "resistivity_times_mean_free_path_along_best_axis_1e-16_ohm_m2": 13.1, "resistivity_times_mean_free_path_along_worst_axis_1e-16_ohm_m2": 28.5}, "ground_state": {"method": "r²SCAN", "program": "dft", "energy_above_hull_meV_per_atom": 92, "magnetic_order": "none"}, "notes_on_the_results": {"notes": ["The plasma frequency is 5.70 eV in the ab plane and 3.63 along c, with a root mean square of 5.11. On their own k-mesh, these sums have 0.30 states per eV and atom at the Fermi level.", "The resistivity times λ is 13.1 × 10⁻¹⁶ Ω m² in the ab plane and 28.5 along c, with a harmonic mean of 16.0."]}, "run_times": {"this_property": ["r²SCAN single point with band energies, 2 runs (6 atoms, 486 k-points): 10 s (bands at 64 k-points) and 12 s (bands at 162 k-points) on 4 vCPUs (AMD EPYC).", "r²SCAN single point with band energies, 3 runs (6 atoms, 486 k-points): from 7 s (bands at 384 k-points) to 8 s (bands at 320 k-points) on 16 vCPUs (AMD EPYC), summing to 23 s.", "BoltzTraP2, band interpolation and Boltzmann transport, 3 runs (6 atoms, 6 bands): from 13 s (384 irreducible k-points) to 18 s (162 irreducible k-points) on 4 vCPUs (AMD EPYC), summing to 46 s.", "Together these used 11 vCPU-minutes."]}}